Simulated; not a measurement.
{"formula": "WTe2", "space_group": "P6_3/mmc", "property": "point defect", "of": {"defect": "N on Te's site"}, "method": {"name": "HSE06 supercell at one k-point, with the atoms held where r²SCAN+rVV10 left them after a search in PBEsol, and corrected for its size", "program": "VASP 6.6.1, with our DFT code for the band gap and the permittivities, our DFT code for the step to the valence-band top, and pydefect 0.10.1 for the correction", "known_error": "Only two deep acceptors' levels were checked, which were 0.06 and 0.13 eV deeper than measured. Any check of this hybrid's levels against measurement, here or in the notes, used r²SCAN's step from the supercell's highest filled level to the valence-band top. None was repeated with the hybrid's own step, which is used here. That step is calculated in our DFT code, and is taken to be the same in VASP."}, "notes": ["Charges from +1 to −1 were calculated, in a supercell of 54 atoms whose images lie 10.6 Å apart. There, at one mean-value k-point, away from Γ, VASP relaxed eight defect structures with PBEsol, and then, with r²SCAN+rVV10, the best at each charge that the defect held. A relaxation stops, often at its first step in the second functional, once it is predicted to gain under 4 meV more in the first or 8 meV in the second, and that gain is counted. One that runs out of steps may have up to 50 meV left. The size correction (after Kumagai and Oba) uses a static permittivity of 8.3 to 18.5 by axis.", "Only the nearest neighbours are listed, so longer bonds may be left out.", "The remaining notes are on the crystal's structure and ground state.", "A real form can lie above another if it is made at high pressure or temperature. DFT can also misrank two forms, as r²SCAN puts rutile above anatase, and hcp Co above bcc.", "Without spin–orbit coupling, a narrow gap in r²SCAN+rVV10 of a compound of Sb, Te, Hg or Tl can be too wide as well as too narrow.", "With spin–orbit coupling a gap in r²SCAN+rVV10 is usually too narrow, so it needn't be nearer the real one than the gap without."], "caution": "The crystal's structure or ground state is in some doubt; see the notes after the results.", "values": {"host_band_gap_eV": 1.24, "stable_charges": [0, -1], "transition_levels": [{"charges": "0/-1", "above_valence_band_eV": 0.62, "below_conduction_band_eV": 0.62}]}, "structure": {"cell": {"a": 3.539, "c": 14.212}, "sites": [["W", "2c", "1/3", "2/3", 0.25], ["Te", "4f", "1/3", "2/3", 0.6234]], "relaxed_in": "r²SCAN+rVV10", "starting_structure": "a calculated one from the Materials Project"}, "ground_state": {"method": "r²SCAN+rVV10", "program": "our DFT code", "energy_above_hull_meV_per_atom": 30, "magnetic_order": "none"}, "notes_on_the_results": {"notes": ["VASP then ran HSE06 on two of the defect's structures and on the perfect cell, with the atoms held. Those are the states that were stable in r²SCAN or might become so, and the hybrid hasn't tested any other charge. The valence-band top is the perfect cell's highest level, moved by HSE06's own step from its k-point to the true top, and the gap of 1.2 eV is HSE06's by our DFT code. These values leave out spin–orbit coupling, which narrows the ground state's gap by 0.19 eV. The step from the perfect cell's highest filled level to the valence-band top is 0.22 eV, by two HSE06 runs in our DFT code on r²SCAN+rVV10's structures: the perfect supercell at its one k-point, and the crystal's own cell on a k-mesh. Having only one k-point shifts that level, usually downwards through the exact exchange, and counting the step from it cancels that error.", "As the Fermi level rises through the gap, the defect's charge goes from 0 to −1. (0/−1) lies 0.62 eV above the valence-band top and 0.62 eV below the conduction-band bottom. No positive state was found to be stable in the gap.", "Counting from the valence-band top, the study from r²SCAN+rVV10's energies, in the same gap, has (0/−1) at 0.47 eV.", "At a charge of −1, it has 3 W at 2.01 Å, where Te had 3 W at 2.72 Å, and lies 0.9 Å off the site. At a charge of 0, with one unpaired electron and 57% of the atoms' spin on two W, it has 3 W at 2.00 Å, where Te had 3 W at 2.72 Å, and lies 0.9 Å off the site.", "The remaining notes are on the crystal's structure and ground state.", "The crystal lies 30 meV per atom above another structure of this formula, one from the Materials Project in space group Pmn2_1."]}, "run_times": {"this_property": ["Our DFT code, r²SCAN single point, 2 runs (6 atoms): 4 s (98 k-points) and 4 s (363 k-points) on 4 vCPUs (AMD EPYC 9R45).", "Our DFT code, r²SCAN single point with band energies, 4 runs (6 atoms): from 4 s (98 k-points, bands at 24 k-points) to 9 s (128 k-points, bands at 4 k-points) on 4 vCPUs, summing to 25 s.", "Our DFT code, HSE06 single point with band energies (6 atoms, 128 k-points, bands at 2 k-points): 77 s on 16 vCPUs (Intel Xeon).", "Our DFT code, r²SCAN DFPT Γ-point phonons, permittivity and Born charges with their ground state (6 atoms, 243 k-points, further k-points of its own for the field's response): 71 s on 4 vCPUs (AMD EPYC 9R45).", "pydefect, finite-size charge corrections, 11 runs: 2 to 3 s each on 4 vCPUs (Intel Xeon), summing to 29 s.", "Our DFT code, HSE06 single point of the perfect supercell for the step to the valence-band top (54 atoms, 1 k-point): 42 s on 16 vCPUs (Intel Xeon).", "Our DFT code, HSE06 single point with band edges for the step to the valence-band top (6 atoms, 128 k-points): 6 s on 16 vCPUs (Intel Xeon).", "Its runs, timed or not, include those on the perfect crystal, and the semilocal search for the defect's structures."]}}